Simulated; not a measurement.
{"formula": "Sn2P2Se6", "space_group": "P2_1/c", "property": "point defect", "of": {"defect": "interstitial H"}, "method": {"name": "HSE06 supercell at one k-point, with the atoms held where r²SCAN+rVV10 left them after a search in PBEsol, and corrected for its size", "program": "VASP 6.6.1, with our DFT code for the band gap and the permittivities, and pydefect 0.10.1 for the correction", "known_error": "Hydrogen's levels were 0.09 eV from measured ones on average in eight semiconductors."}, "notes": ["Charges from +1 to −3 were calculated, in a supercell of 60 atoms whose images lie 10.3 Å apart. There, at one mean-value k-point, away from Γ, VASP relaxed 20 defect structures with PBEsol, and then, with r²SCAN+rVV10, the best at each charge that the defect held. A relaxation stops, often at its first step in the second functional, once it is predicted to gain under 4 meV more in the first or 8 meV in the second, and that gain is counted. One that runs out of steps may have up to 50 meV left. The size correction (after Kumagai and Oba) uses a static permittivity of 29 to 60 by axis.", "The study in r²SCAN has these doubts. A charge more negative than −1 would be unusual for this defect, and isn't counted. Its last electrons may be trapped on the host's atoms beside it. Whether a charge more negative than −1 is stable isn't known, since that turns on an energy that this method can't give. The hybrid ran only on its structures, so a level beside a charge of −3 isn't settled here either.", "Only its likeliest places were calculated, so a lower one may have been missed. Only the nearest neighbours are listed, so longer bonds may be left out.", "The remaining notes are on the crystal's structure and ground state.", "The gap in r²SCAN+rVV10 is typically 20 to 30% too narrow, by our tests."], "caution": "Some of these results are doubtful; see the notes after them.", "structure": {"cell": {"a": 6.852, "b": 7.673, "c": 11.909, "beta": 124.36}, "sites": [["Sn", "4e", 0.2482, 0.128, 0.2891], ["P", "4e", 0.1224, 0.6062, 0.0673], ["Se", "4e", 0.1048, 0.1881, 0.9412], ["Se", "4e", 0.2912, 0.6985, 0.9646], ["Se", "4e", 0.3783, 0.0065, 0.7669]], "relaxed_in": "r²SCAN+rVV10", "starting_structure": "a measured one from the Crystallography Open Database"}, "values": {"host_band_gap_eV": 1.71, "stable_charges": [1, -1], "further_charges_may_be_stable": true, "transition_levels": [{"charges": "+1/-1", "above_valence_band_eV": 1.06, "below_conduction_band_eV": 0.65}]}, "ground_state": {"method": "r²SCAN+rVV10", "program": "our DFT code", "energy_above_hull_meV_per_atom": 12, "magnetic_order": "none"}, "notes_on_the_results": {"notes": ["VASP then ran HSE06 on six of the defect's structures and on the perfect cell, with the atoms held. Those are the states that were stable in r²SCAN or might become so, and the hybrid hasn't tested any other charge. The valence-band top is the perfect cell's highest level, moved by r²SCAN's step from its k-point to the true top, and the gap of 1.7 eV is HSE06's by our DFT code. These values leave out spin–orbit coupling, which narrows the ground state's gap by 0.03 eV.", "As the Fermi level rises through the gap, the defect's charge seems to go from +1 to −1, then −3. (+1/−1) lies 1.06 eV above the valence-band top and 0.65 eV below the conduction-band bottom. It takes more than one electron at once (negative U), and there the charge 0 lies 0.57 eV higher. (−1/−3) isn't settled, and came out 1.67 eV above the valence-band top and 0.04 eV below the conduction-band bottom. It takes more than one electron at once (negative U), and there the charge −2 lies 0.41 eV higher.", "Counting from the valence-band top, the study from r²SCAN+rVV10's energies, in the same gap, has (+1/−1) at 0.95 eV; (−1/−3) at 1.57 eV. Not all of that study's levels are settled.", "At a charge of +1, it has 1 Se at 1.52 Å. At a charge of −1, it has 1 P at 1.41 Å. At a charge of −3, it has 1 P at 1.42 Å.", "That near the conduction-band bottom, and at so high a charge, (−1/−3) may not lie in the gap at all, given the error of the correction for the cell's size.", "Another form of this crystal is 2 meV per atom lower, so this one may be unstable to a distortion that this supercell can't hold."]}, "run_times": {"this_property": ["Our DFT code, r²SCAN single point (20 atoms, 24 k-points): 20 s on 4 vCPUs (AMD EPYC).", "Our DFT code, r²SCAN single point (20 atoms, 72 k-points): 13 s on 16 vCPUs (AMD EPYC).", "Our DFT code, r²SCAN single point with band energies, 3 runs (20 atoms, 24 k-points): from 14 s (bands at 44 k-points) to 22 s (bands at 71 k-points) on 16 vCPUs (AMD EPYC), summing to 52 s.", "Our DFT code, HSE06 single point with band energies (20 atoms, 36 k-points, bands at 6 k-points): 5.8 min on 32 vCPUs (AMD EPYC).", "Our DFT code, r²SCAN single point with band energies (20 atoms, 36 k-points, bands at 4 k-points): 24 s on 4 vCPUs (AMD EPYC).", "Our DFT code, r²SCAN DFPT Γ-point phonons, permittivity and Born charges with their ground state (20 atoms, 36 k-points, further k-points of its own for the field's response): 3.4 min on 16 vCPUs (AMD EPYC).", "Our DFT code, r²SCAN DFPT Γ-point phonons with their ground state (20 atoms, 120 k-points): 3.2 min on 16 vCPUs (AMD EPYC).", "pydefect, finite-size charge corrections, 43 runs: 2 to 4 s each on 4 vCPUs, summing to 1.7 min.", "Its runs, timed or not, include those on the perfect crystal, and the semilocal search for the defect's structures."]}}